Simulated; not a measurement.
{"formula": "La2CoN", "space_group": "Immm", "property": "magnetic moments under pressure", "method": {"name": "r²SCAN+rVV10, from cells of slightly less and more volume with the shape and atoms relaxed, at 0 K", "program": "dft", "known_error": "In our tests of r²SCAN on three strongly magnetic metals, the net moment's fall with pressure was within 12% of the measured one in two of them, but three times too small in YFe₂, and in 29 crystals whose d ln m/d ln V was 1 or more, another meta-GGA found no magnetic order in half, and typically differed by a factor of two in the rest."}, "notes": ["Its molecules, chains or layers are only weakly bound to one another, so the modulus, and any slope per GPa, is rough.", "The remaining notes are on the crystal's structure and ground state.", "A non-collinear magnetic order, of which none was calculated, may be lower.", "r²SCAN+rVV10 can give a metal moments that are too large, or that the real one lacks, and can choose the wrong order.", "r²SCAN puts the magnetic metals Cr, Fe and Co too low in energy beside many of their compounds, so this crystal's energy above the hull may be too high."], "caution": "Some of these results are doubtful; see the notes after them.", "values": {"log_moment_slope_with_log_volume": null, "hydrostatic_bulk_modulus_GPa": 48.8}, "structure": {"cell": {"a": 3.654, "b": 3.71, "c": 14.1}, "sites": [["La", "4i", 0, 0, 0.3789], ["Co", "2a", 0, 0, 0], ["N", "2b", 0, 0.5, 0.5]], "relaxed_in": "r²SCAN+rVV10", "starting_structure": "a calculated one from the Alexandria database"}, "ground_state": {"method": "r²SCAN+rVV10", "program": "dft", "energy_above_hull_meV_per_atom": 137, "magnetic_order": "antiferromagnetic"}, "notes_on_the_results": {"notes": ["With 2% less and more volume (steps of 0.02 in ln V), and the shape and atoms relaxed, in the same magnetic order, the pressure changes by +1.02 and −0.93 GPa, which is a bulk modulus of 48.8 GPa. Each 1% of volume changes a by 0.14%, b by 0.26% and c by 0.60%.", "The integral of the spin density's size, which is 0.59 μB per atom, changes by +0.23% when squeezed and by +0.79% when stretched. Those make no single slope, as where the spin state changes. The squeezed side alone gives a d ln m/d ln V of −0.12 and the stretched side 0.39, and neither counts as a result.", "The remaining notes are on the crystal's structure and ground state.", "In its magnetic order, a distortion strains the crystal by up to 0.5% and shifts atoms by up to 0.01 Å, which is averaged out in the structure that is given."]}, "run_times": {"this_property": ["r²SCAN+rVV10 relaxation in a fixed cell, 9 runs (8 atoms, 525 k-points, spin-polarised): from 29 s to 81 s (both of those: 3 steps) on 16 vCPUs, summing to 8.8 min."]}}